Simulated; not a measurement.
{"formula": "SrAg2SnS4", "space_group": "I222", "property": "piezoelectric response", "method": {"name": "r²SCAN, from the Berry phases and stresses of strained cells, the Born charges and the vibrations at Γ, at 0 K", "program": "dft", "known_error": "In our tests of r²SCAN on three crystals like wurtzite, d₃₃ was 2 to 20% from the measured one, and a soft crystal's coefficients, or those whose electrons' and atoms' parts largely cancel, can be much further off."}, "notes": ["The coefficients are the independent ones of one domain, in Voigt's notation, with x along a and y in the plane of a and b. e is for a held strain, and d for a free crystal. Both change sign in the inverted crystal.", "The values leave out spin–orbit coupling.", "The remaining notes are on the crystal's structure and ground state.", "r²SCAN puts Cu's and Ag's filled d levels too high, so such a compound's gap is typically 0.6 to 1.1 eV too narrow, and can close."], "caution": "Some of these results are doubtful; see the notes after them.", "values": {"largest_longitudinal_e_C_per_m2": 0.07, "largest_longitudinal_d_pC_per_N": 2.5, "largest_shear_d_pC_per_N": 9.6, "size_of_hydrostatic_d_pC_per_N": 0.0, "largest_longitudinal_g_mV_m_per_N": 19.6, "largest_thickness_coupling_k2_percent": 0.1, "largest_shear_thickness_coupling_k2_percent": 0.4, "largest_clamped_film_e31f_C_per_m2": 0.14, "largest_harvesting_figure_GPa": 0.16, "e_C_per_m2": {"e14": -0.14, "e25": -0.05, "e36": 0.0}, "d_pC_per_N": {"d14": -9.6, "d25": -3.1, "d36": -0.1}, "elastic_constants_GPa": {"C11": 100, "C12": 37.6, "C13": 32.5, "C22": 47.1, "C23": 29.1, "C33": 53.6, "C44": 14.4, "C55": 16.5, "C66": 15.2}}, "structure": {"cell": {"a": 6.9, "b": 7.125, "c": 7.824}, "sites": [["Ag", "4i", 0, 0, 0.3083], ["Sr", "2b", 0.5, 0, 0], ["Sn", "2d", 0, 0.5, 0], ["S", "8k", 0.202, 0.306, 0.8227]], "relaxed_in": "r²SCAN", "starting_structure": "a calculated one, made by putting other elements into a structure from the Materials Project or the Crystallography Open Database and relaxing it with the learned potential PET-OMat"}, "ground_state": {"method": "r²SCAN", "program": "dft", "energy_above_hull_meV_per_atom": 0, "magnetic_order": "none"}, "notes_on_the_results": {"notes": ["The longitudinal e is largest in size along (x, y, z) = (0.58, 0.58, 0.58), at −0.07 C/m². Of that, −0.27 comes from the electrons with the atoms held, and +0.20 from the atoms' shifts.", "A plate's most nearly longitudinal thickness vibration has a coupling k² of up to 0.1%, with the plate's normal along (x, y, z) = (0.48, 0.59, 0.64). Along it, the static permittivity with the cell held is 14.1, and the stiffness against stretching is 61 GPa. A shear thickness vibration's k² is up to 0.4%, with the normal along (x, y, z) = (0.71, 0.71, 0.00). Its motion is along (x, y, z) = (0.00, 0.00, 1.00), with an e of 0.09 C/m² in size and a stiffness at zero field of 15.5 GPa. The static permittivity along that normal is 15.9.", "In a film that its substrate holds in the plane, the transverse coefficient e₃₁,f, which is the charge on its faces for a stretch in the plane, is up to 0.14 C/m² in size, with the film's normal along (x, y, z) = (0.94, 0.24, 0.26). With that normal, e₃₁,f is +0.14 C/m² for a stretch along (x, y, z) = (−0.02, −0.70, 0.72), against −0.10 for one across that. Of the +0.14, +0.31 comes from the electrons with the atoms held, and −0.17 from the atoms' shifts, to which the vibration at 353 cm⁻¹ (82% S and 18% Sn, by kinetic energy) gives −0.25. The harvesting figure e₃₁,f²/ε is up to 0.16 GPa, with the normal along (x, y, z) = (0.93, 0.23, 0.27), where the film's relative permittivity is 14.2.", "In size, the largest longitudinal d is 2.5 pC/N, along (x, y, z) = (0.58, 0.58, 0.58). The largest voltage coefficient g of a plate with electrodes on its faces, which is d over the free crystal's permittivity, both along its normal, is 19.6 mV m/N, along (x, y, z) = (0.57, 0.54, 0.62). The largest shear coefficient of any cut is 9.6 pC/N in size, with the field along a, and the shear in the plane normal to the field. The crystal isn't polar, so an equal pressure on all sides gives no polarisation.", "The electrons' and the atoms' parts largely cancel, so e and the figures that follow from it are rough."]}, "run_times": {"this_property": ["r²SCAN DFPT Γ-point phonons, permittivity and Born charges with their ground state (8 atoms, 5×5×5 k-mesh, further k-points of its own for the field's response): 2.7 min on 4 vCPUs (Intel Xeon Platinum 8488C).", "r²SCAN single point with Berry-phase polarisation, 7 runs (8 atoms, 6×6×6 k-mesh): 22 to 31 s each on 4 vCPUs (AMD EPYC), summing to 3.4 min.", "Together these used 24 vCPU-minutes."]}}